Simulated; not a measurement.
{"formula": "PdSeO3", "space_group": "P2_1/m", "property": "band gap under pressure", "method": {"name": "r²SCAN+rVV10, from cells of slightly less and more volume with the shape and atoms relaxed, at 0 K", "program": "dft", "known_error": "In our tests of r²SCAN on nine mostly stiff crystals without moments, the gap's dE/d ln V was on average 1.0 eV from the measured one and its dE/dP 7 meV per GPa, though a soft crystal's error per GPa can be many times that."}, "notes": ["Its molecules, chains or layers are only weakly bound to one another, so the modulus, and any slope per GPa, is rough.", "The remaining notes are on the crystal's structure and ground state.", "In our tests on compounds of Rh, Ir, Pd, Pt or Au with oxygen or a halogen, the gap in r²SCAN+rVV10 was typically 30 to 50% narrower than HSE06's, which may itself be too wide."], "caution": "Some of these results are doubtful; see the notes after them.", "structure": {"cell": {"a": 3.87, "b": 6.385, "c": 6.112, "beta": 96.4}, "sites": [["Pd", "2a", 0, 0, 0], ["Se", "2e", 0.4376, 0.25, 0.6696], ["O", "2e", 0.2926, 0.25, 0.9411], ["O", "4f", 0.2966, 0.5395, 0.2901]], "relaxed_in": "r²SCAN+rVV10", "starting_structure": "a measured one from the Crystallography Open Database"}, "values": {"gap_slope_with_pressure_meV_per_GPa": 20.1, "gap_slope_with_log_volume_eV": -0.58, "least_direct_gap_slope_with_log_volume_eV": -1.44, "hydrostatic_bulk_modulus_GPa": 28.8}, "ground_state": {"method": "r²SCAN+rVV10", "program": "dft", "energy_above_hull_meV_per_atom": 5, "band_gap_eV": 1.38, "magnetic_order": "none"}, "notes_on_the_results": {"notes": ["With 2% less and more volume (steps of 0.02 in ln V), and the shape and atoms relaxed, the pressure changes by +0.61 and −0.55 GPa, which is a bulk modulus of 28.8 GPa. Each 1% of volume changes a by 0.39%, b by −0.04% and c by 0.74%, and the angles too.", "The r²SCAN+rVV10 gap changes by +14 meV when squeezed and by −9 meV when stretched, so dE/d ln V is −0.58 eV and dE/dP is 20.1 meV per GPa.", "The least direct gap changes by +31 meV when squeezed and by −27 meV when stretched, so its dE/d ln V is −1.44 eV and its dE/dP is 50.0 meV per GPa.", "A slope of under 1 eV in the volume is within the method's error, so even its sign is unsure."]}, "run_times": {"this_property": ["r²SCAN+rVV10 relaxation in a fixed cell, 9 runs (10 atoms, 240 k-points): from 8 s (2 steps) to 21 s (6 steps) on 16 vCPUs (AMD EPYC), summing to 1.9 min.", "r²SCAN+rVV10 single point with band energies, 3 runs (10 atoms, 60 k-points, bands at 67 k-points): 10 to 13 s each on 4 vCPUs, summing to 34 s.", "Together these used 32 vCPU-minutes."]}}